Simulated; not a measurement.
{"series": "Films of PtCu3 (space group Pm-3m) with diffuse faces", "what_changes": "the face and the current's direction", "about": "These values are gathered from the members' own records, and the series may have further members that aren't given here. A pair of members is compared in the methods that have both. The methods disagree on it if two put it in opposite orders, each by more than any stated margin, and it's otherwise too close to tell if one is within that margin. Signs are counted likewise. A percentage is null where the mean size is within the margin. Agreement between methods doesn't show that they're right.", "quantities": [{"quantity": "the resistivity at 10 nm and 295 K, in µΩ cm", "methods_and_checks": ["Plane-wave PAW DFT, on perfect crystals, each at its functional's own 0 K lattice. Each film or square line is a flawless single crystal at 295 K, with the bulk's bands, and with walls that are assumed to scatter every electron diffusely. Grain boundaries, liners, surface states and confinement are left out, so the narrowest widths only show that model's limit. It's solved in the relaxation-time approximation, in which each state takes the transport time of the nearest patch of the Fermi surface in the bulk's full Boltzmann solution for scattering by phonons. A mean is over 192 evenly spread orientations, as for long grains in series. This model passed its lab check on elemental metals' films. With diffuse faces the main method differed from 16 measured rises in resistivity of thin single-crystal films, of 6 elemental metals and nearly all from one laboratory, by 39% on average (12 too low), where our limit for passing is 50%, and gave about half of the one magnet's. It differed from 12 less certain values by a factor of 1.5 on average. An earlier study of this model missed a stricter limit on more films. Lines are unchecked. No compound has a firm check. The indices count a conventional cell whose a, b and c are 3.68, 3.68 and 3.68 Å."], "members": [{"member": "(001), with the current along [100]", "r²SCAN": 6.49, "PBEsol": 6.68, "RPBE": 7.15, "r²SCAN with spin–orbit coupling": 7.76}, {"member": "(001), with the current at right angles to [100]", "r²SCAN": 6.49, "PBEsol": 6.68, "RPBE": 7.15, "r²SCAN with spin–orbit coupling": 7.76}, {"member": "(110), with the current along [001]", "r²SCAN": 6.91, "PBEsol": 7.14, "RPBE": 7.55, "r²SCAN with spin–orbit coupling": 7.94}, {"member": "(110), with the current at right angles to [001]", "r²SCAN": 9.37, "PBEsol": 9.37, "RPBE": 10.1, "r²SCAN with spin–orbit coupling": 10.6}, {"member": "(111), with the current along [10-1]", "r²SCAN": 7.98, "PBEsol": 8.02, "RPBE": 8.65, "r²SCAN with spin–orbit coupling": 9.25}, {"member": "(111), with the current at right angles to [10-1]", "r²SCAN": 7.98, "PBEsol": 8.02, "RPBE": 8.65, "r²SCAN with spin–orbit coupling": 9.25}], "agreement": {"margin": 0.07, "all methods": {"on_each_member's_sign": {"agree": 6, "disagree": 0}, "on_each_pair's_order": {"agree": 13, "disagree": 0, "too_close_to_tell": 2}}, "PBEsol against r²SCAN": {"on_each_member's_sign": {"agree": 6, "disagree": 0}, "on_each_pair's_order": {"agree": 13, "disagree": 0, "too_close_to_tell": 2}, "mean_difference": 0.115, "mean_absolute_difference_as_percent_of_the_mean_size": 1.5, "mean_absolute_difference_in_changes_between_members_as_percent_of_their_mean_size": 8.8}, "RPBE against r²SCAN": {"on_each_member's_sign": {"agree": 6, "disagree": 0}, "on_each_pair's_order": {"agree": 13, "disagree": 0, "too_close_to_tell": 2}, "mean_difference": 0.672, "mean_absolute_difference_as_percent_of_the_mean_size": 8.9, "mean_absolute_difference_in_changes_between_members_as_percent_of_their_mean_size": 2.5}, "r²SCAN with spin–orbit coupling against r²SCAN": {"on_each_member's_sign": {"agree": 6, "disagree": 0}, "on_each_pair's_order": {"agree": 13, "disagree": 0, "too_close_to_tell": 2}, "mean_difference": 1.22, "mean_absolute_difference_as_percent_of_the_mean_size": 16.2, "mean_absolute_difference_in_changes_between_members_as_percent_of_their_mean_size": 6.6}}}]}